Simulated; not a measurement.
{"conductor": "CoSi (B20)", "space_group": "P2_13 (198)", "shape": "a free-standing (100) film with both faces ending in Co and Si that, as cut, lies 1.32 Å above the next layer, of Co and Si", "atoms_in_the_bare_cut's_repeat": "Co10Si10", "nominal_thickness_nm_at_r²SCAN's_lattice": 1.1, "series": ["The (100) films of CoSi (B20) with both faces ending in Co and Si that, as cut, lies 1.32 Å above the next layer, of Co and Si", "Conductors' bare films of about 1.15 nm in thickness"], "about": "The ballistic conductance counts the channels that are open along the current, with the atoms at rest. It's the most that this perfect periodic structure could pass, with ideal contacts, and isn't a resistivity: a real line conducts far less once it's longer than a mean free path, and roughness can scatter its surface's states most.", "method": "Plane-wave PAW DFT in VASP, in r²SCAN, PBEsol and RPBE, at 450 eV, with the datasets Si and Co, about 15 Å of vacuum and no dipole correction. The structure is r²SCAN's, and in PBEsol and RPBE it's scaled evenly to that method's own bulk volume, without being relaxed again. The self-consistent run, which gives the work function, has a Gaussian smearing of 0.06 eV, and k-points that span 60 Å or more. In its fixed potential we took the bands and their slopes at 392 k-points in r²SCAN. Our own script then continued each level linearly across its cell of that mesh, found the chemical potential at 300 K, and averaged the number of open channels over the electrons' energies. The bulk's values are calculated likewise, along the same direction. The nominal thickness is that of a layer that holds the conductor's atoms at the bulk's mean volume for an atom. The excess energy is at 0 K, over as much of the bulk crystal as its atoms make. 1 fΩ m² is 10⁻¹⁵ Ω m², and one quantum is 77.5 µS.", "structure_found_by": "It's a flat cut through the crystal. It keeps r²SCAN's bulk lattice along its plane, in the shortest repeat. PBEsol relaxed all its atoms, both as cut and from a shaken start with no symmetry. The shaken one ended no lower, to within 7 meV, so r²SCAN then relaxed the other. Longer repeats and other packings weren't searched, so it needn't be the lowest form, and a real film might reconstruct or break up. r²SCAN's relaxation has 0.1 eV of smearing, and k-points that span 40 Å or more. With those it also tried a start with parallel moments and one with mixed signs. The cell is 0.357 eV lower with moments, so it was relaxed again with them, and the other methods start from those. Each method's final run also started from larger moments, whose state is taken, with no further relaxation, if it's over 3 meV lower. Another magnetic order may be lower still.", "tests": "Our sums gave free electrons' exact conductance within 1% in one, two and three dimensions, but they can miscount at a node or a small gap, usually upwards, unless the mesh there is very fine. Several metals' bulk conductances are within about 1% of those that a second code, our DFT code, gave by another method, and CoSi's and CuAl2's within 3%. A finer mesh moved most tested bulks' by at most about 1%. In seven films, of Cu, Ru, Mo, NiAl, MoP, CoSi and NbAs, a cutoff of 600 eV, 5 Å more vacuum, denser k-points or a finer mesh for the bands moved r²SCAN's conductance by at most 1.1%, its excess energy by 0.4% and its work function by 0.03 eV (0.7%). ", "lab_check": "The conductance hasn't been checked against measurements. The work functions missed our check, on 24 clean faces of ten elements, in films of 1.5 nm or more, against Derry, Kern and Worth's recommended values (as arXiv:1902.07811 quotes them). On average r²SCAN's were 0.28 eV (5.9%) off, PBEsol's 0.20 eV (4.2%) and RPBE's 0.41 eV (8.7%), mostly too low, where our mark was 5%. Their changes between faces were 38 to 43% off, against a mark of 35%, though about 89% had the right sign.", "doubts": ["Some of these results are doubtful; see the notes after them."], "results": {"r²SCAN": {"ballistic_conductance_along": {"[010]": {"in_quanta_of_2e2_over_h_per_nm_of_width": 1.67, "per_area_of_the_cross_section_per_fOhm_m2": 0.118, "the_bulk's_per_fOhm_m2": 0.0657, "over_the_bulk's": 1.8, "quanta_with_the_chemical_potential_shifted_by_eV": {"-0.2": 3.67, "-0.1": 2.43, "+0.1": 1.72, "+0.2": 1.99}, "percent_in_the_up_spin": 75, "conductivity_over_the_bulk's_if_all_states_had_one_lifetime": 1.29}, "[001]": {"in_quanta_of_2e2_over_h_per_nm_of_width": 2.37, "per_area_of_the_cross_section_per_fOhm_m2": 0.168, "the_bulk's_per_fOhm_m2": 0.0657, "over_the_bulk's": 2.55, "quanta_with_the_chemical_potential_shifted_by_eV": {"-0.2": 3.56, "-0.1": 3.04, "+0.1": 2.72, "+0.2": 2.4}, "percent_in_the_up_spin": 50, "conductivity_over_the_bulk's_if_all_states_had_one_lifetime": 2.69}}, "density_of_states_at_the_chemical_potential_per_eV_and_atom_of_the_conductor": 0.283, "the_bulk's_density_of_states": 0.141, "work_function_eV": 4.79, "excess_energy_eV_per_atom": 0.31, "excess_energy_per_nominal_surface_J_m2": 2.58, "moments_in_the_atoms'_spheres_muB": {"least": -1.33, "most": 1.19, "sum": 0.65}}, "PBEsol": {"lengths_scaled_by": 1.0007, "ballistic_conductance_along": {"[010]": {"in_quanta_of_2e2_over_h_per_nm_of_width": 4.24, "per_area_of_the_cross_section_per_fOhm_m2": 0.3, "the_bulk's_per_fOhm_m2": 0.0757, "over_the_bulk's": 3.96, "quanta_with_the_chemical_potential_shifted_by_eV": {"-0.2": 3.65, "-0.1": 4.53, "+0.1": 4.22, "+0.2": 5.69}, "percent_in_the_up_spin": 48, "conductivity_over_the_bulk's_if_all_states_had_one_lifetime": 3.32}, "[001]": {"in_quanta_of_2e2_over_h_per_nm_of_width": 3.71, "per_area_of_the_cross_section_per_fOhm_m2": 0.262, "the_bulk's_per_fOhm_m2": 0.0757, "over_the_bulk's": 3.47, "quanta_with_the_chemical_potential_shifted_by_eV": {"-0.2": 4.42, "-0.1": 5.06, "+0.1": 4.78, "+0.2": 6.03}, "percent_in_the_up_spin": 48, "conductivity_over_the_bulk's_if_all_states_had_one_lifetime": 2.51}}, "density_of_states_at_the_chemical_potential_per_eV_and_atom_of_the_conductor": 0.585, "the_bulk's_density_of_states": 0.159, "work_function_eV": 4.77, "excess_energy_eV_per_atom": 0.36, "excess_energy_per_nominal_surface_J_m2": 3.0, "moments_in_the_atoms'_spheres_muB": {"least": -0.06, "most": 0.23, "sum": 0.17}}, "RPBE": {"lengths_scaled_by": 1.0161, "ballistic_conductance_along": {"[010]": {"in_quanta_of_2e2_over_h_per_nm_of_width": 4.04, "per_area_of_the_cross_section_per_fOhm_m2": 0.281, "the_bulk's_per_fOhm_m2": 0.0754, "over_the_bulk's": 3.73, "quanta_with_the_chemical_potential_shifted_by_eV": {"-0.2": 4.21, "-0.1": 3.79, "+0.1": 2.94, "+0.2": 2.82}, "percent_in_the_up_spin": 50, "conductivity_over_the_bulk's_if_all_states_had_one_lifetime": 2.82}, "[001]": {"in_quanta_of_2e2_over_h_per_nm_of_width": 3.65, "per_area_of_the_cross_section_per_fOhm_m2": 0.254, "the_bulk's_per_fOhm_m2": 0.0754, "over_the_bulk's": 3.37, "quanta_with_the_chemical_potential_shifted_by_eV": {"-0.2": 4.6, "-0.1": 4.3, "+0.1": 3.01, "+0.2": 3.39}, "percent_in_the_up_spin": 52, "conductivity_over_the_bulk's_if_all_states_had_one_lifetime": 2.34}}, "density_of_states_at_the_chemical_potential_per_eV_and_atom_of_the_conductor": 0.685, "the_bulk's_density_of_states": 0.172, "work_function_eV": 4.57, "excess_energy_eV_per_atom": 0.288, "excess_energy_per_nominal_surface_J_m2": 2.33, "moments_in_the_atoms'_spheres_muB": {"least": -0.84, "most": 0.81, "sum": 0.24}}, "PBEsol+SOC": {"no_result": "It's magnetic in PBEsol, and we added spin–orbit coupling only where there are no moments."}}, "agreement_on_the_conductance_per_area": {"[010]": {"range_across_methods_as_percent_of_their_mean": 78, "it_is": "above the bulk's in every method"}, "[001]": {"range_across_methods_as_percent_of_their_mean": 41, "it_is": "above the bulk's in every method"}}, "inside_the_film": {"about": "In r²SCAN. The shares of the conductance along [010] weigh each state by its projections on the atoms' spheres, which favour d orbitals.", "layers": 20, "spacings_of_the_top_layers_in_the_bulk_and_here_A": [[0.047, 0.151], [1.277, 1.188], [0.047, -0.069]], "percent_of_the_conductance_by_layer_from_the_top": [["Si", 1.4], ["Co", 17.2], ["Co", 15.3], ["Si", 0.4], ["Si", 0.5], ["Co", 11.2], ["Co", 8.9], ["Si", 0.4], ["Si", 0.5], ["Co", 8.0], ["Co", 4.6], ["Si", 0.5], ["Si", 0.3], ["Co", 3.6], ["Co", 5.1], ["Si", 0.5], ["Si", 0.5], ["Co", 7.8], ["Co", 11.5], ["Si", 1.7]]}, "structure_in_r²SCAN": {"repeat_A": [[4.3833, 0.0, 0.0], [0.0, 4.3833, 0.0]], "currents'_directions": {"[010]": [1.0, 0.0, 0.0], "[001]": [0.0, 1.0, 0.0]}, "atoms_A": [["Si", 3.056, 4.961, 7.453], ["Co", 3.62, 2.755, 7.606], ["Co", 1.54, 3.777, 8.824], ["Si", 0.764, 1.531, 8.69], ["Si", 3.705, 3.707, 9.641], ["Co", 2.793, 1.56, 9.785], ["Co", 0.616, 5.032, 10.976], ["Si", 1.484, 2.898, 11.018], ["Si", 2.87, 5.065, 11.871], ["Co", 3.761, 2.824, 11.911], ["Co", 1.538, 3.752, 13.169], ["Si", 0.675, 1.512, 13.25], ["Si", 3.66, 3.688, 14.082], ["Co", 2.819, 1.55, 14.115], ["Co", 0.587, 5.014, 15.34], ["Si", 1.501, 2.858, 15.446], ["Si", 2.925, 5.055, 16.377], ["Co", 3.721, 2.809, 16.307], ["Co", 1.426, 3.799, 17.495], ["Si", 0.866, 1.6, 17.647]], "their_moments_muB": [-0.02, 1.19, 0.45, -0.03, -0.01, 0.5, 0.69, -0.01, -0.02, 0.42, 0.24, 0.01, 0.0, -0.54, -0.28, 0.01, 0.03, -0.64, -1.32, 0.0]}, "notes_on_the_results": {"doubts": ["It has moments in r²SCAN, unlike the bulk in these runs. r²SCAN tends to overestimate a metal's moments, so they may be too large or spurious.", "The methods differ by over half on the largest moment, which is part of their spread."]}, "run_times": ["r²SCAN relaxation of a bulk crystal, in VASP, 2 runs (8 atoms): 38 to 70 s each on 16 vCPUs (AMD EPYC).", "r²SCAN bands of a bulk crystal, in VASP (8 atoms): 986 s on 32 vCPUs (Intel Xeon).", "PBEsol relaxation of a bulk crystal, in VASP, 2 runs (8 atoms): 15 to 37 s each on 16 vCPUs (AMD EPYC).", "PBEsol bands of a bulk crystal, in VASP (8 atoms): 560 s on 32 vCPUs (AMD EPYC).", "RPBE relaxation of a bulk crystal, in VASP, 2 runs (8 atoms): 25 to 71 s each on 16 vCPUs (AMD EPYC).", "RPBE bands of a bulk crystal, in VASP (8 atoms): 476 s on 32 vCPUs (Intel Xeon).", "PBEsol bands with spin–orbit coupling of a bulk crystal, in VASP (8 atoms): 2,521 s on 32 vCPUs (AMD EPYC).", "PBEsol relaxation of a film, in VASP, 2 runs (20 atoms): 619 to 778 s each on 16 vCPUs (Intel Xeon).", "r²SCAN relaxation of a film, in VASP, 2 runs (20 atoms): 708 to 2,436 s each on 16 vCPUs (AMD EPYC, Intel Xeon).", "r²SCAN single point of a film, in VASP, 3 runs (20 atoms): 949 to 2,890 s each on 16 vCPUs (AMD EPYC, Intel Xeon).", "r²SCAN relaxation of a film, in VASP, which ended unfinished, 2 runs (20 atoms): 11,742 to 13,323 s each on 16 vCPUs (AMD EPYC).", "r²SCAN bands of a film, in VASP (20 atoms): 12,727 s on 16 vCPUs (Intel Xeon).", "r²SCAN single point of a bulk crystal, in VASP (8 atoms): 175 s on 16 vCPUs (AMD EPYC).", "PBEsol bands of a film, in VASP (20 atoms): 8,237 s on 16 vCPUs (AMD EPYC).", "PBEsol single point of a film, in VASP (20 atoms): 3,142 s on 16 vCPUs (AMD EPYC).", "PBEsol single point of a bulk crystal, in VASP (8 atoms): 135 s on 16 vCPUs (Intel Xeon).", "RPBE bands of a film, in VASP (20 atoms): 5,189 s on 16 vCPUs (Intel Xeon).", "RPBE single point of a film, in VASP (20 atoms): 2,108 s on 16 vCPUs (AMD EPYC).", "RPBE single point of a bulk crystal, in VASP (8 atoms): 84 s on 16 vCPUs (AMD EPYC)."]}